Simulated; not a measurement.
{"formula": "Li2GeO3", "space_group": "Cmc2_1", "property": "relaxed structure and ground state", "method": {"name": "PBE", "program": "dft", "in_general": "The crystal is relaxed with density functional theory in a plane-wave PAW code, using PBE, a GGA functional, with spin. DFT starts from a learned potential's guess (PET-MAD or PET-OMat) where that lies near the starting structure, and from the starting structure too where the guess goes far. A few collinear magnetic orders are tried wherever a moment survives, and the relaxation keeps the starting symmetry unless such an order lowers it. All this is at 0 K, for perfectly ordered crystals, without zero-point energy, spin–orbit coupling, a Hubbard U or long-range dispersion forces."}, "values": {"volume_Å3_per_atom": 11.01, "density_g_per_cm3": 3.38, "formation_energy_eV_per_atom": -1.966, "band_gap_eV": 3.61, "least_direct_gap_eV": 3.72, "magnetic_order": "none"}, "structure": {"cell": {"a": 9.692, "b": 5.528, "c": 4.931}, "sites": [["Li", "8b", 0.1756, 0.1567, 0], ["Ge", "4a", 0, 0.3215, 0.4876], ["O", "4a", 0, 0.3649, 0.8585], ["O", "8b", 0.1535, 0.1817, 0.3954]], "relaxed_in": "PBE", "starting_structure": "a measured one from the Crystallography Open Database", "before_relaxation": {"space_group": "Cmc2_1", "cell": {"a": 9.634, "b": 5.481, "c": 4.843}, "sites": [["Li", "8b", 0.1758, 0.156, 0], ["Ge", "4a", 0, 0.3218, 0.4847], ["O", "4a", 0, 0.3685, 0.855], ["O", "8b", 0.1522, 0.1827, 0.3933]]}}, "measured": ["Measured at an unlisted temperature: a = 9.634 Å, b = 5.481 Å and c = 4.843 Å (Zeitschrift für Kristallographie 154, 77, 1981; COD 8103600). The relaxed volume is 3.3% larger. In the measured cell, the relaxed fractional coordinates put every atom within 0.03 Å of its measured place."], "notes_on_the_results": {"notes": ["Relaxed Li₂GeO₃: space group Cmc2_1, 12 atoms in the primitive cell, 11.01 Å³ per atom, 3.38 g/cm³", "Neighbours: Li has 4 O (2 at 1.95, 1 at 1.97 and 1 at 2.17 Å) [LiO₄ tetrahedron, uneven bonds, angles 101 to 118°]. Ge has 4 O (2 at 1.74, 1 at 1.84 and 1 at 1.85 Å) [GeO₄ tetrahedron, angles 103 to 118°]. O1 has 2 Ge at 1.84 and 1.85 Å (118° apart) and 2 Li at 2.17 Å. O2 has 1 Ge at 1.74 Å and 3 Li (2 at 1.95 and 1 at 1.97 Å). The shortest Li–Li distance is 3.01 Å, Li–Ge 3.08 Å and Ge–Ge 3.16 Å.", "Formation energy: −1.966 eV per atom, from bcc Li (space group Im-3m), Ge (space group Fd-3m) and O₂ molecules.", "Magnetism: no moments survive from a start with parallel spins.", "Band gap (PBE): 3.61 eV, indirect, from the zone-boundary point k = (0, 0, 0.5) to Γ. The least direct gap is 3.72 eV, at Γ. Here k is in the reciprocal axes of the conventional cell."]}, "run_times": {"this_calculation": ["PBE single point, 2 runs (12 atoms): 5 s (300 k-points) and 14 s (96 k-points, spin-polarised) on 4 vCPUs (Intel Xeon).", "PBE relaxation (12 atoms, 96 k-points, 8 steps): 28 s on 4 vCPUs (Intel Xeon).", "PBE single point with band energies, 2 runs (12 atoms, 72 k-points): 3 s (bands at 8 k-points) and 8 s (bands at 85 k-points) on 4 vCPUs (Intel Xeon).", "Together these used 3.9 vCPU-minutes."]}}